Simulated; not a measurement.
{"material": "amorphous La₄₀Sr₃₅Zr₁₇Hf₈ oxide", "nominal_atomic_percent": {"Hf": 3.27, "La": 16.33, "O": 59.18, "Sr": 14.29, "Zr": 6.94}, "how_its_cells_were_made": "The learned potential PET-MAD-S 1.6 cooled 6 melts of about 98 atoms (starting temperature 3900 to 4500 K) at 85 to 99 K/ps, with its pressure corrected to DFT's, to 45% of their starting temperature, and then to 300 K in a few ps. VASP, in r²SCAN+rVV10 without spin, then relaxed each glass's atoms and volume at 0 K. Springs kept the hot anions from pairing. So fast a quench leaves more disorder than a real glass has, and the composition may really crystallise or unmix.", "cell": "Number 5 of 6. One cell's values scatter about the glass's.", "atoms_in_the_cell": {"Hf": 3, "La": 16, "O": 58, "Sr": 14, "Zr": 7}, "structure": {"method": "A learned potential's quench, last relaxed in r²SCAN+rVV10 by our DFT code.", "cubic_cell_side_angstrom": 11.74, "positions_angstrom": {"Hf": [[5.93, 2.27, 11.32], [1.62, 0.41, 7.73], [7.26, 5.84, 4.82]], "La": [[2.15, 11.46, 3.94], [5.56, 11.58, 2.79], [1.41, 7.17, 3.29], [2.82, 2.63, 1.86], [4.12, 4.86, 4.49], [7.38, 8.01, 7.54], [1.95, 6.36, 7.11], [6.44, 4.83, 8.05], [10.76, 2.62, 3.18], [10.39, 5.48, 5.58], [1.46, 9.23, 9.55], [11.47, 9.3, 6.2], [5.0, 5.88, 1.02], [7.42, 10.99, 5.78], [4.27, 8.81, 5.62], [4.8, 1.82, 5.98]], "O": [[4.56, 11.12, 4.8], [10.59, 3.01, 5.83], [8.69, 0.75, 7.27], [6.85, 1.5, 4.87], [1.64, 6.91, 9.48], [6.61, 1.28, 1.15], [2.51, 9.2, 3.2], [5.16, 9.42, 1.95], [0.19, 10.82, 8.06], [8.56, 4.0, 4.35], [2.91, 11.72, 9.07], [8.14, 3.22, 7.46], [6.05, 5.51, 3.14], [2.26, 8.83, 7.22], [11.64, 4.87, 3.61], [9.47, 1.08, 4.27], [8.17, 6.27, 9.81], [1.07, 2.17, 8.26], [8.11, 6.31, 0.73], [9.15, 9.48, 6.73], [5.87, 9.61, 7.07], [2.47, 0.93, 6.04], [3.21, 11.57, 1.74], [3.06, 4.87, 2.23], [2.91, 7.4, 1.0], [10.13, 4.12, 10.46], [8.19, 5.98, 6.65], [7.34, 3.25, 10.07], [6.3, 7.6, 5.06], [9.87, 1.16, 10.22], [6.42, 4.0, 0.57], [11.68, 5.15, 7.55], [3.06, 6.82, 4.95], [3.93, 5.12, 10.74], [7.6, 10.5, 3.42], [8.98, 9.18, 0.58], [11.37, 6.74, 0.19], [3.98, 2.09, 11.38], [0.11, 10.73, 4.65], [5.36, 2.75, 8.35], [6.02, 4.36, 5.72], [5.28, 6.83, 7.93], [1.23, 1.9, 3.4], [4.39, 2.45, 3.58], [0.96, 9.87, 0.22], [6.69, 0.66, 10.22], [10.27, 0.95, 1.33], [6.04, 0.46, 7.4], [7.6, 9.34, 9.64], [10.86, 8.78, 10.01], [9.35, 3.61, 1.13], [3.08, 4.22, 6.6], [5.94, 7.7, 11.48], [0.85, 2.65, 0.14], [11.16, 8.4, 2.42], [8.82, 6.77, 3.98], [0.3, 7.19, 5.48], [3.51, 9.67, 10.89]], "Sr": [[1.22, 3.03, 5.75], [10.03, 5.99, 2.14], [6.92, 3.11, 2.82], [1.7, 5.54, 11.68], [10.51, 2.93, 8.32], [10.04, 10.8, 3.06], [10.81, 6.35, 9.52], [4.14, 7.36, 9.9], [2.15, 0.32, 11.36], [3.19, 3.29, 9.22], [7.23, 8.27, 2.71], [5.22, 10.69, 9.2], [8.33, 11.59, 0.14], [9.64, 10.71, 8.87]], "Zr": [[3.32, 9.37, 1.22], [8.28, 4.62, 11.32], [11.09, 8.69, 0.43], [7.22, 1.66, 8.48], [10.61, 2.37, 11.63], [8.64, 2.34, 5.62], [7.81, 7.91, 11.05]]}}, "density": {"method": "The volume that VASP's r²SCAN+rVV10 gave after the learned potential's quench.", "known_error": "It was 4% from the measured density (root mean square) in 45 oxide glasses and dense films.", "g_per_cm3": 5.7}, "thermal_conductivity": {"method": "Calculated by the harmonic theory of Allen and Feldman, in r²SCAN+rVV10 without spin, by our plane-wave PAW DFT code. That relaxed the cell's atoms again at its volume, to 0.003 eV/Å, and found its force constants by perturbation theory, at 500 eV and Γ. They were interpolated to 4×4×4 wavevectors, with the long-ranged forces of the Born charges. A mode's diffusivity sums its couplings to the others by the heat flux, and we gave that sum's delta function a Gaussian's standard deviation of 0.85 meV, which is four spacings of the lower half of the modes. The modes have Bose–Einstein statistics, and the structure is frozen at every temperature. Anharmonicity, the long free paths of sound waves, any electrons' heat and a film's interfaces are left out.", "known_error": "It usually reads low, and it failed its check on films. For about 55 bulk oxide glasses at room temperature, it gave a median 0.8 of the measured value, and 0.65 to 1.1 for eight in ten. About a quarter of those were measured as diffusivities, which we multiplied by our own heat capacities. For 19 oxide and nitride films the median was 0.8 too, but that range was 0.5 to 1.6, and it predicted the changes between one laboratory's films no better than assuming none. In–Zn and In–Ga–Zn oxides read 0.45 to 0.75, and no oxide of Hf or Zr could be checked. Other temperatures are nearly unchecked, and the cold values can be much lower still, as Si₃N₄'s was at 100 K.", "at_300_k_w_per_m_k": 0.701, "along_x_y_and_z_at_300_k_w_per_m_k": [0.676, 0.724, 0.704], "by_temperature_w_per_m_k": {"100 K": 0.423, "150 K": 0.542, "200 K": 0.619, "250 K": 0.668, "300 K": 0.701, "400 K": 0.74, "500 K": 0.76, "600 K": 0.772}}, "dielectric_response": {"method": "Perturbation theory in r²SCAN+rVV10 by our DFT code, on a shifted 2×2×2 mesh, with the ions' part from the harmonic modes at Γ. One soft mode can dominate that part in a cell.", "known_error": "These weren't themselves checked against measurements. In 356 oxide cells both constants were a median 2% above those of a method in VASP, whose static constant erred by about 25% against measured oxides. That one was 1.6 to 1.8 times too high for five of nine films with much La or Zr, and only 0.4 to 0.6 of the four highest measured constants, those of Nb₂O₅, SrTa₂O₆, LaLuO₃ and a bismuth borate.", "electronic_dielectric_constant": 3.93, "static_dielectric_constant": 20.3, "mean_born_charges_e": {"Hf": 4.13, "La": 3.95, "O": -2.46, "Sr": 2.54, "Zr": 4.48}}, "run_times": ["r²SCAN+rVV10 relaxation, perturbation theory with a field and Allen–Feldman sums in our DFT code (98 atoms): 713 s on 16 vCPUs (AMD EPYC)."]}